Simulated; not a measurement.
{"reaction": "SnCl4(PH3) → SnCl4 + PH3", "what": "Loss of PH3 from tetrachloro(phosphine)tin as a neutral molecule, in the gas", "ligands": {"PH3": "phosphine"}, "about": "Each species is calculated as one uncharged molecule in vacuum, in its lowest form found, whatever its form in a real solid, liquid or vapour. Molecules are chosen to fill series, and some have never been made.", "series": ["Loss of PH3 from MCl4(PH3) as a neutral molecule, in the gas", "Loss of L from SnCl4L as a neutral molecule, in the gas"], "method": {"program": "The DFT code, in Gaussian basis sets, with all electrons and scalar relativity (X2C).", "structures": "Shapes, conformers and spins were searched with the learned potential OrbMol-v2. The lowest few of each spin were then relaxed in PBE0-D3(BJ), which also gave the harmonic vibrations. That used x2c-TZVPPall on C and H, and the energies' basis on other atoms.", "energies": "Single points on those structures, each with a search for lower electronic states, in x2c-TZVPPall (quadruple zeta from K on) with added diffuse functions, and with no counterpoise correction. Open shells are unrestricted, and so is a singlet where that lowers it. Each species has the spin that is lowest in ωB97M-V, which is the main method. ωB97M(2) is a double hybrid.", "CCSD(T)": "On restricted Hartree–Fock orbitals, in x2c-TZVPPall, plus MP2's change on going to x2c-QZVPPall with added diffuse functions. Hf to Hg instead have cc-pwCVTZ-PP and cc-pwCVQZ-PP, with core potentials. The valence is correlated, with any shells just under it, and the rest is frozen. It isn't extrapolated to a complete basis.", "thermal_terms": "An ideal gas at 1 bar, of rigid rotors with PBE0-D3(BJ)'s unscaled harmonic vibrations. The entropy of modes under about 100 cm⁻¹ is damped by Grimme's formula. Only one conformer counts, so entropies and free energies of floppy molecules are rough. All the methods share these terms, and the spin–orbit shift.", "charges_and_bond_orders": "Intrinsic charges and spin populations come from the DFT code's own form of intrinsic atomic orbitals, and bond orders are Wiberg–Mayer indices in similar orbitals.", "spin_orbit_coupling": "Its shift is that of self-consistent two-component PBE0, in a triple-zeta basis with spin–orbit core potentials on heavy atoms. A light degenerate radical has its first-order lowering instead, and a free F, Cl or Br atom has its hydride's shift plus that lowering (an atom's from the DFT code's built-in PBE atom)."}, "check_against_measurements": "This reaction counts as unchecked, as the check had too few cases like it. On 25 measured binding enthalpies of neutral ligands (mostly CO on transition metals, and amines and ethers on group 13), ωB97M-V is off by a mean of 13 kJ/mol (12%), and misses the marks that were set beforehand.", "check_of_the_search": "Of 139 random reactions that were searched again, with 2.5 times the effort and other random starts, 0 of 263 species and 2 of 32 saddles came out over 4 kJ/mol lower. The largest fall in a barrier was 41 kJ/mol (13%). The reaction enthalpies moved by a mean of 0.1 kJ/mol (0.04%). That leaves out 1 whose repeat hadn't ended.", "products_less_reactants": {"enthalpy_at_298_K_kJ_per_mol": {"ωB97M-V": 7.6, "PBE0-D3(BJ)": 16.2, "r²SCAN-D4": 13.6, "ωB97M(2)": 6.6, "CCSD(T)": 4.2}, "agreement": "The 5 values agree on its sign. They span 12 kJ/mol, or 158% of ωB97M-V's.", "its_parts_kJ_per_mol": {"ωB97M-V electronic energy": 14.2, "spin–orbit shift": -0.1, "PBE0-D3(BJ) zero-point energy": -6.4, "heating to 298 K": -0.1}, "PBE0-D3(BJ)_entropy_at_298_K_J_per_mol_K": 128, "ωB97M-V_Gibbs_energy_at_1_bar_kJ_per_mol": {"298 K": -31, "500 K": -58, "700 K": -85}, "D3(BJ)_dispersion's_part_of_PBE0's_value_kJ_per_mol": 14.0}, "the_broken_bond_in_PBE0-D3(BJ)": {"ligand": "PH3", "distances_Å": {"Sn–P": 2.87}, "bond_order": 0.34, "relaxed_force_constant_N_per_m": 18, "ligand's_intrinsic_charge_e": 0.23, "ligand's_Bader_charge_e": 0.15, "electronic_energy_to_part_the_unrelaxed_fragments_kJ_per_mol": 58, "their_relaxation_afterwards_kJ_per_mol": {"the rest": -30, "the ligand": -6}}, "ceilings_on_the_rate": {"method": "A rough ceiling, as no path was searched: the equilibrium constant, times the rate at which the two products would rejoin if every collision of hard spheres 5 Å across did so, and at most kT/h. A barrier to rejoining, a change of spin or the need to line up makes the real rate lower, perhaps by powers of ten. It's the forward rate alone, in the high-pressure limit, so a small molecule at a reactor's pressure can be far slower, and a surface far faster. The rates aren't checked against measurements, and an error of 10 kJ/mol changes one 8-fold at 300 °C. The methods share their entropies, whose error can be tenfold too, and isn't in the spread.", "200 °C": "In every method it's at the cap that kT/h sets, 10^13.0 per s, so the energies don't limit it.", "300 °C": "In every method it's at the cap that kT/h sets, 10^13.1 per s, so the energies don't limit it.", "400 °C": "In every method it's at the cap that kT/h sets, 10^13.1 per s, so the energies don't limit it."}, "species": [{"species": "SnCl4(PH3)", "name": "tetrachloro(phosphine)tin", "formula": "H3Cl4PSn", "spin": "singlet", "starts_relaxed": {"by the learned potential": 32, "by DFT, until clearly higher": 3}, "in_PBE0-D3(BJ)": {"bonds_to_the_centre": [{"ligand": "Cl", "count": 4, "distances_Å": {"Sn–Cl": 2.323}, "bond_order": 0.78, "relaxed_force_constant_N_per_m": 198, "ligand's_intrinsic_charge_e": -0.36}, {"ligand": "PH3", "count": 1, "distances_Å": {"Sn–P": 2.87}, "bond_order": 0.34, "relaxed_force_constant_N_per_m": 18, "ligand's_intrinsic_charge_e": 0.23}], "angles_degrees": {"Cl–Sn–Cl": [100, 117], "Cl–Sn–P": [80, 180]}, "centre's_charge_e": {"intrinsic": 1.23, "Bader": 2.06}, "dipole_moment_D": 4.82, "highest_filled_level_eV": -8.56, "orbital_gap_eV": 5.55, "zero_point_energy_kJ_per_mol": 82.0, "entropy_at_298_K_J_per_mol_K": 446, "strongest_harmonic_infrared_bands_[cm⁻¹,km/mol]": [[153, 19], [370, 76], [383, 131], [966, 89], [2482, 19]], "atoms_Å": "Sn 0.000 0.000 0.000; Cl 1.312 -1.689 -0.907; Cl -0.442 1.843 -1.343; Cl -2.076 -1.037 -0.069; Cl 0.172 0.371 2.286; P 2.565 1.284 0.088; H 2.649 2.594 0.604; H 3.594 0.685 0.841; H 3.262 1.480 -1.121"}}, {"species": "SnCl4", "name": "tin tetrachloride", "formula": "Cl4Sn", "spin": "singlet", "starts_relaxed": {"by the learned potential": 16, "by DFT, until clearly higher": 3}, "in_PBE0-D3(BJ)": {"bonds_to_the_centre": [{"ligand": "Cl", "count": 4, "distances_Å": {"Sn–Cl": 2.289}, "bond_order": 0.85, "relaxed_force_constant_N_per_m": 251, "ligand's_intrinsic_charge_e": -0.33}], "angles_degrees": {"Cl–Sn–Cl": [109, 110]}, "centre's_charge_e": {"intrinsic": 1.31, "Bader": 2.07}, "dipole_moment_D": 0.0, "highest_filled_level_eV": -9.78, "orbital_gap_eV": 6.59, "zero_point_energy_kJ_per_mol": 12.7, "entropy_at_298_K_J_per_mol_K": 364, "strongest_harmonic_infrared_bands_[cm⁻¹,km/mol]": [[123, 30], [403, 194]], "atoms_Å": "Sn 0.000 0.000 0.000; Cl -1.517 -1.010 -1.386; Cl 2.059 0.006 -1.000; Cl -0.657 2.154 0.410; Cl 0.115 -1.151 1.976"}}, {"species": "PH3", "name": "phosphine", "formula": "H3P", "smiles": "P", "spin": "singlet"}], "run_times": ["search over shapes, conformers and spins, with the learned potential OrbMol-v2, 3 runs (4 to 9 atoms): 8 to 51 s each on 4 vCPUs (AMD EPYC).", "PBE0-D3(BJ) relaxations and vibrations, in the DFT code (9 atoms): 318 s on 8 vCPUs (AMD EPYC).", "single points in four functionals, with PBE0's charges and bond orders, in the DFT code (9 atoms): 91 s on 8 vCPUs (AMD EPYC).", "PBE0-D3(BJ) relaxations and vibrations, in the DFT code, 2 runs (4 to 5 atoms): 8 to 192 s each on 4 vCPUs (AMD EPYC).", "single points in four functionals, with PBE0's charges and bond orders, in the DFT code, 2 runs (4 to 5 atoms): 8 to 29 s each on 4 vCPUs (AMD EPYC).", "PBE0 single points without and with spin–orbit coupling, in the DFT code, 3 runs (4 to 9 atoms): 3 to 21 s each on 4 vCPUs (AMD EPYC).", "CCSD(T) in a triple-zeta basis, and MP2 in a quadruple-zeta one, in the DFT code (9 atoms): 57 s on 16 vCPUs (Intel Xeon).", "CCSD(T) in a triple-zeta basis, and MP2 in a quadruple-zeta one, in the DFT code (5 atoms): 21 s on 8 vCPUs (AMD EPYC).", "CCSD(T) in a triple-zeta basis, and MP2 in a quadruple-zeta one, in the DFT code (4 atoms): 4 s on 4 vCPUs (AMD EPYC).", "PBE0-D3(BJ) single points of the two unrelaxed fragments, in the DFT code (5 atoms): 14 s on 4 vCPUs (AMD EPYC)."]}